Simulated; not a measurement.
{"formula": "Cd5ZnO6", "space_group": "C2/m", "property": "vacancy", "of": {"defect": "Cd vacancy", "site": ["Cd", "2a", 0, 0, 0], "charge": 0}, "method": {"name": "r²SCAN supercell, relaxed in a fixed cell", "program": "dft", "known_error": "In 25 pure metals the vacancy's energy was 0.3 eV from the measured one on average and up to 1.1 eV off, and five vacancies other than O's in compounds with a gap were 0.2 to 1.1 eV too low; no alloy or metallic compound was checked, and of magnetic compounds only two oxides, whose O vacancies were 0.3 and 0.9 eV too high."}, "notes": ["It is in a supercell of 96 atoms that repeats every 11.3 Å.", "In the compound the chemical potential of Cd is at most its element's, and wherever it is lower, the vacancy costs less by as much.", "This functional tends to spread holes that may really be localised, with a distortion and a deep level, and no starting structure was made to localise a single one.", "Only the neutral defect was calculated, though in a crystal with a gap a charged one may cost less.", "An element's sites are numbered in the order in which the structure lists them.", "The remaining notes are on the crystal's structure and ground state.", "The gap of an oxide of Zn, Cd, In or tetravalent Sn in r²SCAN is often half the real one."], "structure": {"cell": {"a": 5.679, "b": 9.861, "c": 5.672, "beta": 109.41}, "sites": [["Cd", "2a", 0, 0, 0], ["Cd", "4g", 0, 0.334, 0], ["Cd", "4h", 0, 0.1668, 0.5], ["Zn", "2d", 0, 0.5, 0.5], ["O", "4i", 0.2675, 0, 0.7306], ["O", "8j", 0.2413, 0.3411, 0.7446]], "relaxed_in": "r²SCAN", "starting_structure": "a calculated one from the Alexandria database"}, "values": {"formation_energy_with_its_atom_put_in_its_element_eV": 4.01, "the_same_with_no_atom_moved_eV": 5.3, "element_as": "hcp Cd (space group P6_3/mmc)", "change_of_net_moment_muB": 0.0}, "ground_state": {"method": "r²SCAN", "program": "dft", "energy_above_hull_meV_per_atom": 43, "magnetic_order": "none"}, "notes_on_the_results": {"notes": ["Of the sites that DFT relaxed, the cheapest is Cd1.", "Relaxing moves the nearest atoms: 6 O by 0.17 Å outwards on average.", "The crystal's gap in r²SCAN is 0.20 eV, and the vacancy leaves 2.0 holes in the valence band or near it. Electrons or holes crowd the band of so small a cell, and an estimate of that, 0.09 eV, has been taken off the energy.", "A learned potential (PET-OMat) gave DFT its first guesses, and found no other low minimum by pushing the atoms around this vacancy. 12 further starting structures for DFT had a new bond between two of the vacancy's anions. Those gave no clearly lower form. Also relaxed: Cd2 from its first guess, 0.07 eV higher (its largest move is O's 0.24 Å); Cd3 from its first guess, 0.35 eV higher (its largest move is Zn's 0.24 Å); Cd1 from a starting structure with bonded anions, 1.08 eV higher (its largest move is O's 0.80 Å and its shortest new contact is O–O at 1.54 Å); Cd2 from a starting structure with bonded anions, 1.12 eV higher; Cd1 from a starting structure with bonded anions, 1.16 eV higher; Cd3 from a starting structure with bonded anions, 1.39 eV higher; Cd1 from a starting structure with bonded anions, 1.53 eV higher; Cd3 from a starting structure with bonded anions, 1.55 eV higher; Cd1 from a starting structure with bonded anions, 1.60 eV higher; Cd2 from a starting structure with bonded anions, 1.67 eV higher; Cd2 from a starting structure with bonded anions, 1.70 eV higher; Cd2 from a starting structure with bonded anions, 1.78 eV higher; and 2 more."]}, "run_times": {"this_property": ["The learned potential PET-OMat, relaxations of a supercell with a vacancy (95 atoms, 3 defect positions): 42 s on 16 vCPUs (AMD EPYC).", "r²SCAN relaxation in a fixed cell, 10 runs (8 k-points): from 43 s (95 atoms, 8 steps) to 2.8 min (95 atoms, 12 steps) on 16 vCPUs, summing to 15 min.", "r²SCAN relaxation in a fixed cell, 2 runs (95 atoms, 8 k-points): 6 s (5 steps) and 7 s (9 steps) on one H100 GPU.", "r²SCAN relaxation in a fixed cell, 4 runs (95 atoms, 8 k-points): from 2.5 min (7 steps) to 8.8 min (9 steps) on 4 vCPUs (Intel Xeon), summing to 22 min.", "r²SCAN single point, 19 runs (95 atoms, 8 k-points): from 66 s to 12 min (spin-polarised) on 4 vCPUs, summing to 83 min.", "r²SCAN single point, 12 runs (95 atoms, 8 k-points, spin-polarised): 38 to 96 s each on 16 vCPUs, summing to 13 min.", "r²SCAN single point, 4 runs (95 atoms): from 5 s (36 k-points) to 6 s (8 k-points, spin-polarised) on one H100 GPU, summing to 23 s.", "r²SCAN single point (12 atoms, 64 k-points): 10 s on 4 vCPUs (Intel Xeon 6975P-C).", "Together these used 15 vCPU-hours and 35 s of an H100.", "Its runs, timed or not, include those on the perfect crystal, but not any shared ones behind its element's energy."]}}